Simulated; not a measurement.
{"formula": "Tl2ZnPu3O12", "space_group": "P-1", "property": "relaxed structure and formation energy", "method": {"name": "r²SCAN+U (U = 1 eV on Pu)", "program": "dft", "known_error": "On 18 oxides and halides of Np and Pu in our tests, each left out of the fit of its elements' energies, it missed measured formation enthalpies by 0.04 eV per atom on average, but, partly against estimated enthalpies, it put some halides 0.05 to 0.27 too low."}, "notes": ["A learned potential took the relaxation's first steps, and DFT finished it. No distortion of lower symmetry was looked for, except any that an order of spins or orbitals brings, so the crystal may be unstable against one.", "The values with spin–orbit coupling rest on a further run, with no atom moved and the spins started along c. All the others leave it out.", "The hull is built from a list of measured and predicted phases of these elements, in the same method. Most of those were relaxed by a learned potential and then loosely by DFT, which in a few left the potential's cell as it was.", "The energies of the metals with a U, and of O₂, F₂ and Cl₂, each have a shift that is fitted to measured formation enthalpies.", "The density takes Pu's mass number as 244.", "A label such as Pu1 counts that element's sites, in the structure's order.", "The formation energy is relative to hcp Tl, hcp Zn, Pu's fitted energy and O₂'s fitted energy.", "Our list of phases has no other structure of this formula, so none was compared.", "The moments on plutonium are the spins alone, without the orbital moment, which opposes the spin and is usually as large or larger. The real moments on plutonium, and their order, may be quite different, or they may vanish.", "Plutonium has no stable isotope, so this crystal is radioactive.", "The formation energy isn't corrected for spin–orbit coupling.", "In our tests on NpO₂ and PuO₂, the gap in r²SCAN+U was 0.9 to 1.4 eV too narrow (against the measured gaps in McCleskey et al., J. Appl. Phys. 113, 013515, 2013).", "With spin–orbit coupling a gap in r²SCAN+U is usually too narrow, so it needn't be nearer the real one than the gap without.", "r²SCAN+U can choose the wrong magnetic order, or give one to a crystal that really has none.", "With a U, an order of the f orbitals can distort a crystal far more than it really does."], "caution": "Some of these results are doubtful; see the notes after them.", "structure": {"cell": {"a": 7.301, "b": 7.351, "c": 7.427, "alpha": 64.76, "beta": 64.72, "gamma": 64.99}, "sites": [["Tl", "2i", 0.4935, 0.3584, 0.3014], ["Zn", "1a", 0, 0, 0], ["Pu", "1b", 0, 0, 0.5], ["Pu", "1c", 0, 0.5, 0], ["Pu", "1d", 0.5, 0, 0], ["O", "2i", 0.0556, 0.0618, 0.683], ["O", "2i", 0.0685, 0.66, 0.7061], ["O", "2i", 0.0677, 0.6871, 0.0524], ["O", "2i", 0.2979, 0.9317, 0.3482], ["O", "2i", 0.32, 0.9457, 0.9261], ["O", "2i", 0.3401, 0.319, 0.9388]], "relaxed_in": "r²SCAN+U (U = 1 eV on Pu)", "before_relaxation": {"source": "a calculated one from the Alexandria database", "space_group": "R-3m", "cell": {"a": 7.863, "c": 17.704}, "sites": [["Tl", "6c", 0, 0, 0.3862], ["Zn", "3a", 0, 0, 0], ["Pu", "9d", 0.5, 0, 0.5], ["O", "18h", 0.128, 0.872, 0.9351], ["O", "18h", 0.1306, 0.8694, 0.1908]]}}, "values": {"formation_energy_eV_per_atom": -2.017, "energy_above_hull_meV_per_atom": 222, "band_gap_eV": 1.3, "gap_is_direct": false, "least_direct_gap_eV": 1.31, "density_g_per_cm3": 7.45, "volume_Å3_per_atom": 17.31, "magnetic_order": "ferrimagnetic", "kind_of_order_is_decided_in_this_method": false, "net_moment_μB_per_formula_unit": 2.0, "band_gap_with_spin_orbit_eV": 1.0, "dimensions_of_bonding": 3, "is_polar": false, "nearest_neighbours_Å": {"Pu–O": 1.84, "Zn–O": 2.03, "Tl–O": 2.69}, "neighbours": {"Tl": "5 O at 2.69 to 3.15 Å [2 more O at 3.44 to 3.48 Å]", "Zn": "6 O (2 at 2.03, 2 at 2.05 and 2 at 2.08 Å) [ZnO₆ octahedron, angles 86 to 94°]", "Pu1 and Pu2": "6 O (4 at 1.84 to 1.94 and 2 at 2.21 to 2.27 Å) [PuO₆ octahedron, uneven bonds, angles 87 to 93°]", "Pu3": "6 O (2 at 1.85, 2 at 2.07 and 2 at 2.32 Å) [PuO₆ octahedron, uneven bonds, angles 87 to 93°]", "O1": "1 Pu at 1.84 Å and 1 Zn at 2.08 Å", "O2 and O4": "2 Pu (1 at 1.93 to 1.94 and 1 at 2.27 to 2.32 Å) (136 to 139° apart) and 1 Tl at 3.09 to 3.12 Å", "O3 and O5": "1 Pu at 1.85 to 1.87 Å, 1 Zn at 2.03 to 2.05 Å and 1 Tl at 2.90 to 3.15 Å", "O6": "2 Pu at 2.07 and 2.21 Å (133° apart) and 1 Tl at 2.69 Å"}, "shortest_distances_of_other_pairs_Å": {"Zn–Pu": 3.65, "Tl–Pu": 3.74, "Tl–Zn": 3.92, "Pu–Pu": 3.94}, "lowest_mixture_of_other_formulas": [{"formula": "PuO2", "space_group": "Fm-3m", "share_of_atoms": 0.5, "formation_energy_eV_per_atom": -3.613, "structure_is_from": "the Materials Project"}, {"formula": "Tl2O3", "space_group": "Ia-3", "share_of_atoms": 0.278, "formation_energy_eV_per_atom": -0.872, "structure_is_from": "the Materials Project"}, {"formula": "ZnO", "space_group": "P6_3mc", "share_of_atoms": 0.111, "formation_energy_eV_per_atom": -1.71, "structure_is_from": "the Materials Project"}, {"formula": "O2", "share_of_atoms": 0.111}], "energy_above_that_mixture_meV_per_atom": 222}, "notes_on_the_results": {"notes": ["The crystal's relaxation moved far from the starting structure.", "The crystal's relaxation began in space group R-3m with 18 atoms in the primitive cell, and didn't keep that symmetry.", "Through its 5 O, Tl shares a face with 1 Pu, edges with 1 Zn and 1 Pu, and corners with 3 Pu. Through its 6 O, Zn shares edges with 2 Tl, and corners with 6 Pu. Through its 6 O, Pu1 shares edges with 2 Tl, and corners with 2 Zn and 4 Pu (Pu–O–Pu 136 to 139°). Through its 6 O, Pu2 shares faces with 2 Tl, and corners with 2 Zn and 4 Pu (Pu–O–Pu 133 to 139°). Through its 6 O, Pu3 shares corners with 6 Tl, 2 Zn and 4 Pu (Pu–O–Pu 133 to 136°).", "The magnetic order is undecided, since the lowest states are too close to rank with confidence.", "The gap depends on the order: in r²SCAN+U and on the same k-points, another state, with opposed spins and no net moment, has a gap that is 0.06 eV wider.", "Occupations of the f shells' natural orbitals, out of 1 for each spin, with U = 1 eV on Pu: Pu1, majority 0.99, 0.61, 0.54, 0.29, 0.25, 0.24, 0.19 and minority 0.53, 0.42, 0.25, 0.23, 0.21, 0.19, 0.00; Pu3, majority 0.99, 0.98, 0.60, 0.39, 0.27, 0.19, 0.17 and minority 0.46, 0.27, 0.20, 0.15, 0.14, 0.07, 0.00; Pu2, majority 0.99, 0.59, 0.53, 0.35, 0.26, 0.25, 0.21 and minority 0.49, 0.39, 0.24, 0.22, 0.21, 0.18, 0.00. These 5f orbitals are found without spin–orbit coupling, which would mix them, so the real states are combinations of them.", "The electrons with a U may settle in several states, and this is the lowest that a search found in this cell. The orbitals with a U have less symmetry than the starting structure, and the atoms were free to follow.", "The band gap is indirect, from the zone-boundary point k = (0.5, 0, 0.5) to the zone-boundary point k = (0.5, 0, 0). Both edges of the gap belong to the majority spin. The least direct gap within one spin lies at the zone-boundary point k = (0.5, 0, 0). Here k is in the reciprocal axes of the conventional cell."]}, "run_times": {"relaxation_and_ground_state": ["The learned potential PET-OMat, first guess at the structure, which DFT may not use (18 atoms): 12 s on 4 vCPUs (AMD EPYC).", "r²SCAN+U single point, 9 runs (18 atoms): from 13 s to 3.0 min (both of those: 3×3×3 k-mesh, spin-polarised) on 4 vCPUs (AMD EPYC), summing to 13 min.", "r²SCAN+U single point, 35 runs (spin-polarised): from 7 s (18 atoms, 3×3×3 k-mesh, light settings) to 3.8 min (36 atoms, 72 k-points) on 16 vCPUs, summing to 33 min.", "r²SCAN+U search for the lowest filling of the orbitals, 3 runs (18 atoms, spin-polarised, light settings): from 22 s to 2.6 min (both of those: 12 k-points) on 4 vCPUs (AMD EPYC), summing to 4.1 min.", "r²SCAN+U relaxation, 2 runs (18 atoms, 4×4×4 k-mesh, spin-polarised): 4.6 min (12 steps) and 11 min (29 steps) on 16 vCPUs (AMD EPYC).", "r²SCAN+U single point with band energies, 4 runs (18 atoms, spin-polarised): from 14 s (3×3×3 k-mesh, bands at 15 k-points) to 70 s (144 k-points, bands at 156 k-points) on 16 vCPUs (AMD EPYC), summing to 2.8 min.", "r²SCAN+U+SOC single point with band energies, 2 runs (18 atoms, 3×3×3 k-mesh): 4.5 min (bands at 15 k-points) and 8.7 min (with a search for the band edges over many further k-points) on 16 vCPUs.", "Together these used 18 vCPU-hours."]}}